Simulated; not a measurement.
{"formula": "NiFe2O4", "space_group": "Imma", "property": "relaxed structure and ground state", "method": {"name": "LDA", "program": "dft", "in_general": "The crystal is relaxed with density functional theory in a plane-wave PAW code, using LDA, the local density approximation, with spin. DFT starts from a learned potential's guess (PET-MAD or PET-OMat) where that lies near the starting structure, and from the starting structure too where the guess goes far. A few collinear magnetic orders are tried wherever a moment survives, and the relaxation keeps the starting symmetry unless such an order lowers it. All this is at 0 K, for perfectly ordered crystals, without zero-point energy, spin–orbit coupling, a Hubbard U or long-range dispersion forces.", "caveats": ["The ground state's runs didn't search the filling of the open d or f shell, so a state of lower energy, perhaps with a gap, may have been missed.", "Its PAW files were made for PBE, and in tests two programs' LDA formation energies typically differed by 0.01 eV per atom, and by 0.02 in oxides.", "The real crystal is a cubic inverse spinel, with Ni and Fe mixed on the octahedral sites. This is an ordered model of it, in Imma, whose a and b axes lie at 45° to the cube's."]}, "values": {"volume_Å3_per_atom": 9.11, "density_g_per_cm3": 6.1, "formation_energy_eV_per_atom": -1.311, "band_gap_eV": 0.0, "magnetic_order": "ferrimagnetic", "net_spin_moment_μB_per_formula_unit": 4.0, "largest_atomic_spin_moment_μB": 2.9}, "structure": {"cell": {"a": 5.581, "b": 5.667, "c": 8.065}, "sites": [["Ni", "4a", 0, 0, 0], ["Fe", "4c", 0.25, 0.25, 0.25], ["Fe", "4e", 0, 0.25, 0.6181], ["O", "8h", 0, 0.0226, 0.244], ["O", "8i", 0.2348, 0.25, 0.0159]], "relaxed_in": "LDA", "starting_structure": "a calculated one from the Materials Project", "before_relaxation": {"space_group": "Imma", "cell": {"a": 5.878, "b": 5.881, "c": 8.26}, "sites": [["Ni", "4a", 0, 0, 0], ["Fe", "4c", 0.25, 0.25, 0.25], ["Fe", "4e", 0, 0.25, 0.6225], ["O", "8h", 0, 0.0135, 0.2477], ["O", "8i", 0.2404, 0.25, 0.0084]]}}, "notes_on_the_results": {"notes": ["Relaxed NiFe₂O₄: space group Imma, 14 atoms in the primitive cell, 9.11 Å³ per atom, 6.10 g/cm³", "Neighbours: Ni has 6 O (4 at 1.93 and 2 at 1.97 Å) [NiO₆ octahedron, angles 83 to 97°]. Fe1 has 6 O (2 at 1.89 and 4 at 1.90 Å) [FeO₆ octahedron, angles 85 to 95°]. Fe2 has 4 O (2 at 1.83 and 2 at 1.90 Å) [FeO₄ tetrahedron]. O1 has 3 Fe at 1.90 Å and 1 Ni at 1.97 Å. O2 has 2 Fe at 1.83 and 1.89 Å and 2 Ni at 1.93 Å. The shortest Fe–Fe distance is 2.79 Å, Ni–Fe 2.83 Å and Ni–Ni 2.83 Å.", "Formation energy: −1.311 eV per atom, from ferromagnetic fcc Ni (space group Fm-3m), hcp Fe (space group P6_3/mmc; LDA puts this form 160 meV per atom lower than bcc Fe) and O₂ molecules.", "Magnetism: ferrimagnetic, with a net moment of 4.00 μB per formula unit (μ₀M = 0.731 T). Spins are parallel out to 2.79 Å, and opposed in all of the Fe1–Ni pairs at 2.83 Å and in none of the Ni–Ni pairs at 2.83 Å. The moments within atomic spheres, whose radii are about 0.4 of each atom's shortest bond and so grow with it, are Ni −0.88, Fe1 1.13, Fe2 2.90, O1 0.06, O2 0.05 μB.", "This is the lowest state found from 16 collinear starts. On the structure relaxed from parallel spins, rougher runs with fewer k-points give the states these energies in meV per Ni or Fe atom, by the share of pairs that are opposed: parallel on Fe1 and Fe2 with Ni opposed, 0; parallel on Fe2 with Ni and Fe1 opposed, +12.3; none of Fe1–Fe1 at 2.79 Å, half of Fe1–Fe2 at 3.28 Å, half at 3.33 Å and none of Fe2–Fe2 at 3.41 Å, +36; all of Fe1–Fe1 at 2.79 Å, half of Fe1–Fe2 at 3.28 Å, half at 3.33 Å and none of Fe2–Fe2 at 3.41 Å, +57. With each relaxed and with the full k-points, the best other state whose large spins aren't parallel (none of Fe1–Fe1 at 2.79 Å, all of Fe1–Fe2 at 3.28 Å, all at 3.33 Å and none of Fe2–Fe2 at 3.41 Å) lies 24 meV per Ni or Fe atom higher. The list leaves out further states, from +87 up.", "Band gap (LDA): none, so it is a metal. The density of states at the Fermi level, averaged over about 0.1 eV, is 0.52 per eV per atom. Its spin polarisation is 100%, in favour of the minority spin. It is a half-metal: the majority spin has a gap of 0.75 eV, with the Fermi level 0.28 eV above the gap's lower edge."]}, "run_times": {"this_calculation": ["LDA single point, 16 runs: from 4 s (14 atoms, 144 k-points, light settings) to 1.7 min (28 atoms, 72 k-points, spin-polarised, light settings) on 4 vCPUs (Intel Xeon), summing to 12 min.", "LDA single point, 5 runs (spin-polarised): from 24 s (14 atoms, 9×9×9 k-mesh) to 2.6 min (28 atoms, 350 k-points) on 16 vCPUs (Intel Xeon), summing to 5.8 min.", "LDA relaxation, 5 runs: from 39 s (14 atoms, 300 k-points, 10 steps) to 4.5 min (28 atoms, 150 k-points, spin-polarised, 6 steps) on 16 vCPUs, summing to 10 min.", "LDA single point, with its SCF unconverged (14 atoms, 5×5×5 k-mesh, spin-polarised, light settings): 5.1 min on 4 vCPUs (Intel Xeon).", "LDA single point with band energies, 3 runs (14 atoms, 9×9×9 k-mesh, spin-polarised): from 29 s (bands at 30 k-points) to 83 s (bands at 254 k-points) on 16 vCPUs (Intel Xeon), summing to 2.7 min.", "Together these used 6.2 vCPU-hours."]}}